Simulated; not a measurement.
{"formula": "PbS", "space_group": "Fm-3m", "property": "the band gap as a Kohn–Sham gap plus an explicit derivative discontinuity", "method": {"name": "the GLLB-SC potential, starting from the crystal as relaxed in r²SCAN+rVV10", "program": "GPAW 26.7.0", "run_in": "GLLB-SC", "in_general": "Kuisma and colleagues' potential (2010) models exact exchange, and jumps when an electron is added. It runs self-consistently on the ground state's structure, in any antiferromagnetic order, without spin–orbit coupling. Against measured gaps (Tran and Blaha's list, 2017), at measured cells, ours err by 0.35 eV without bias for 29 common s–p semiconductors. They average 0.8 eV too high for 19 wide-gap insulators, and 0.9 too low for four copper(I) compounds. GPAW gives the levels and the discontinuity, and our own scripts find the band edges. Any check in JDFTx uses pseudopotentials from an atomic solver of our own, since it can't read GPAW's files."}, "values": {"band_gap_in_GLLB-SC_in_eV": 1.05, "excess_of_the_least_direct_gap_over_the_band_gap_in_GLLB-SC_in_eV": 0}, "structure": {"cell": {"a": 5.941}, "sites": [["Pb", "4a", 0, 0, 0], ["S", "4b", 0.5, 0.5, 0.5]], "relaxed_in": "r²SCAN+rVV10", "starting_structure": "a measured one from the Crystallography Open Database"}, "notes_on_the_results": {"notes": ["Band gap in GLLB-SC, by GPAW, on the structure that r²SCAN+rVV10 gave: 1.05 eV, direct, at L.", "The Kohn–Sham levels lie 0.74 eV apart, and the derivative discontinuity raises the empty ones by 0.31 eV.", "Band gap in r²SCAN+rVV10 itself, by our DFT code in the ground state: 0.59 eV, direct, at L."]}, "run_times": {"this_calculation": ["GPAW, GLLB-SC ground state and band-edge search (2 atoms, 7×7×7 k-mesh): 18 s on 16 vCPUs (AMD EPYC)."]}}